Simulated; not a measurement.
{"formula": "Y2RhSi2", "space_group": "C2/m", "property": "relaxed structure and formation energy", "method": {"name": "r²SCAN", "program": "dft", "known_error": "On alloys and other crystals with few anions or none in our tests, it missed measured formation enthalpies by 0.05 eV per atom and volumes by 1.5% on average."}, "notes": ["A learned potential took the relaxation's first steps, and DFT finished it. No distortion of lower symmetry was looked for, except any that an order of spins or orbitals brings, so the crystal may be unstable against one.", "The hull is built from a list of measured and predicted phases of these elements, in the same method. Most of those were relaxed by a learned potential and then loosely by DFT, which in a few left the potential's cell as it was.", "In our tests the cohesive energies of 22 transition metals missed by 0.4 eV per atom on average, and a compound carries its elements' errors in proportion.", "The states at the Fermi level are averaged over about 0.1 eV.", "A label such as Y1 counts that element's sites, in the structure's order.", "The formation energy is relative to hcp Y (ferromagnetic in r²SCAN, unlike the real metal; the moments lower it by about 40 meV per atom), fcc Rh and diamond Si.", "Our list of phases has no other structure of this formula, so none was compared.", "r²SCAN can give a metal moments that are too large, or that the real one lacks, and can choose the wrong order."], "structure": {"cell": {"a": 10.628, "b": 4.199, "c": 10.064, "beta": 119.04}, "sites": [["Y", "4i", 0.0031, 0, 0.1776], ["Y", "4i", 0.1861, 0, 0.6043], ["Rh", "4i", 0.2714, 0, 0.1205], ["Si", "4i", 0.3576, 0, 0.9352], ["Si", "4i", 0.4943, 0, 0.6231]], "relaxed_in": "r²SCAN", "before_relaxation": {"source": "a calculated one from the Materials Project", "space_group": "C2/m", "cell": {"a": 10.628, "b": 4.198, "c": 10.071, "beta": 119.07}, "sites": [["Y", "4i", 0.0032, 0, 0.1775], ["Y", "4i", 0.1861, 0, 0.6046], ["Rh", "4i", 0.2715, 0, 0.1209], ["Si", "4i", 0.3576, 0, 0.935], ["Si", "4i", 0.4938, 0, 0.6228]]}}, "values": {"formation_energy_eV_per_atom": -1.035, "energy_above_hull_meV_per_atom": 0, "cohesive_energy_eV_per_atom": 5.64, "band_gap_eV": 0.0, "states_at_fermi_level_per_eV_per_atom": 0.4, "unenhanced_sommerfeld_coefficient_mJ_per_K2_per_mol_of_atoms": 0.94, "density_g_per_cm3": 5.7, "volume_Å3_per_atom": 19.63, "magnetic_order": "ferromagnetic", "kind_of_order_is_decided_in_this_method": true, "net_moment_μB_per_formula_unit": 0.58, "dimensions_of_bonding": 3, "is_polar": false, "nearest_neighbours_Å": {"Rh–Si": 2.42, "Si–Si": 2.54, "Y–Si": 2.89}, "neighbours": {"Y1": "7 Si at 2.89 to 3.43 Å, 4 Rh (1 at 3.00, 2 at 3.07 and 1 at 3.17 Å) and 4 Y (1 at 3.54, 2 at 3.62 and 1 at 3.63 Å)", "Y2": "6 Si at 2.92 to 3.19 Å, 2 Rh at 3.33 Å and 7 Y at 3.46 to 3.76 Å", "Rh": "4 Si (2 at 2.42, 1 at 2.45 and 1 at 2.57 Å), 6 Y at 3.00 to 3.33 Å and 2 Rh at 3.07 Å", "Si1": "3 Rh (2 at 2.42 and 1 at 2.45 Å), 1 Si at 2.65 Å and 5 Y (1 at 2.92, 2 at 3.01 and 2 at 3.09 Å) [1 more Y at 3.43 Å]", "Si2": "1 Si at 2.54 Å, 1 Rh at 2.57 Å (Si–Si–Rh 120°) and 7 Y at 2.89 to 3.19 Å"}, "lowest_mixture_of_other_formulas": [{"formula": "Y3RhSi3", "space_group": "C2/m", "share_of_atoms": 0.7, "formation_energy_eV_per_atom": -0.998, "structure_is_from": "the Materials Project"}, {"formula": "YRhSi", "space_group": "Pnma", "share_of_atoms": 0.3, "formation_energy_eV_per_atom": -1.111, "structure_is_from": "the Materials Project"}], "energy_above_that_mixture_meV_per_atom": -4}, "notes_on_the_results": {"notes": ["The relaxed crystal is itself among the listed phases, one from the Materials Project, and the Materials Project or the COD lists a sample in its space group."]}, "run_times": {"relaxation_and_ground_state": ["r²SCAN single point, 2 runs (10 atoms): 15 s (240 k-points, light settings) and 34 s (72 k-points, spin-polarised) on 4 vCPUs (Intel Xeon).", "r²SCAN single point, 18 runs (spin-polarised): from 15 s to 92 s (both of those: 20 atoms, 120 k-points, light settings) on 16 vCPUs (AMD EPYC), summing to 11 min.", "r²SCAN relaxation (10 atoms, 225 k-points, spin-polarised, 8 steps): 58 s on 16 vCPUs (AMD EPYC).", "r²SCAN single point with band energies (10 atoms, 576 k-points, bands at 386 k-points, spin-polarised): 1.8 min on 16 vCPUs (AMD EPYC).", "Together these used 3.8 vCPU-hours."]}}